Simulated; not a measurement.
{"fragment": "CHNH", "formula": "CH2N", "face": "CsCl-type RuSi(110)", "about": "Part of a network of reactions for the thermal atomic layer deposition of RuSi on itself. The slab was cut from the crystal at rev-vdW-DF2's lattice (a = 2.931 Å), and is 6.3 Å thick, with its lowest 50% of atoms held and Ru and Si outermost. In rev-vdW-DF2 it had the lowest surface energy of 8 endings of 5 low-index faces that aren't polar, each in its smallest cell, at chemical potentials midway between those of the film's equilibria with its two neighbouring solids. In rev-vdW-DF2's tests of this slab with Cl, CO and an adatom, a finer k-mesh than the energies' moved an energy of adsorption by up to 0.03 eV (1.5%), a wider cell (where the site was the same) by 0.02 eV (1.1%), and more held layers by 0.04 eV (2.2%), where the percentages are of those energies' mean size. The film is taken to be this form of the crystal, though it may grow in another, or be amorphous.", "method": "Plane-wave PAW DFT. rev-vdW-DF2 made the structures and vibrations, from starts that learned potentials proposed, and r²SCAN+rVV10, optB88-vdW and RPBE are single points on those structures. optB88-vdW is close kin to rev-vdW-DF2, so their agreement shows little, and RPBE has no dispersion, so it binds large fragments too weakly. A star marks what is adsorbed. Each fragment is alone in its cell on a clean face, where a film that grows is crowded and rough. Energies are electronic, with no zero-point energy unless they say so. The slab is Ru32Si32, with its lowest 32 atoms held, in a cell of 0.97 nm² by 22.5 Å, with a dipole correction. Its k-mesh is 2×2 shifted for structures and 3×3 for energies, which are extrapolated from a Gaussian smearing of 0.2 eV. Each energy had a search for lower electronic states. rev-vdW-DF2's also tested for a magnet, and the other methods have spin only where it found one. Free molecules and solids were relaxed in rev-vdW-DF2 too, in cells and meshes of their own, and each method has one cutoff for them and the slab. Atoms count as bonded within 1.22 times the sum of their covalent radii plus 0.1 Å, and hollows of different stacking aren't told apart. Wavenumbers are with the slab held still, so by the reduced mass the stretch of a bond to one of its atoms is too low, by up to about half where that atom is much the lighter.", "search": "The learned potential PET-MAD relaxed 40 starts, which were made by docking it at random sites. It then tried 16 changes to the lowest. Another learned potential relaxed 96 more starts. DFT relaxed 5 of the proposed structures.", "known_errors": ["Against 9 binding energies of H, O and small molecules on Ru, Rh and Ir, derived from measurements, the mean absolute error was 0.33 eV (29% of the mean size) in rev-vdW-DF2, 0.49 (43%) in r²SCAN+rVV10, 0.33 (29%) in optB88-vdW and 0.29 (25%) in RPBE. In rev-vdW-DF2, all of them were too strong. RPBE's error is mostly that of NH₃ and two alkanes, which it binds too weakly or not at all. In rev-vdW-DF2, 7 differences between them of over 0.2 eV (0.61 on average) were 25% off, and 100% had the right sign. So rev-vdW-DF2 missed our pass mark (0.2 eV and 25%, with differences under 50% off and 85% right in sign). Trends between faces are barely tested. No measured case had a halogen, a precursor or a large ligand, or was on Mo or a compound.", "A random 75 early fragments were searched again, about three times as hard and from another seed. In rev-vdW-DF2 that found a state over 0.1 eV lower (3% of a mean formation energy) in 6 of them, by at most 0.8 eV. The larger ones among them had had about 50 to 65 starts on PET-MAD, where later ones have 112."], "formation_energy_eV": {"reaction": "CH4(g) + NH3(g) → CHNH* + 2.5 H2(g)", "rev-vdW-DF2": 1.54, "r²SCAN+rVV10": 1.83, "optB88-vdW": 1.54, "RPBE": 2.28, "range": "0.74 eV, 41% of their mean size (0.29 eV without RPBE)", "signs": "agree"}, "in_rev-vdW-DF2": {"bonded": "C to 1 Ru; N to 1 Ru", "bonds_to_the_slab_Å": {"C1–Ru(s)": [2.05], "N3–Ru(s)": [2.13]}, "own_bonds_Å": {"C1–H2": 1.1, "C1–N3": 1.3, "N3–H4": 1.03}, "bader_charge_e": -0.3, "bader_charges_e": {"C1": 0.44, "H2": 0.05, "N3": -1.17, "H4": 0.38}, "work_function_eV": {"clean": 5.14, "with_it": 4.46}, "d_band_centre_of_the_bonded_atoms_when_clean_eV": -1.33, "largest_move_of_a_slab_atom_Å": 0.16, "wavenumbers_cm-1": "115 257 276 411 520 533 887 1077 1259 1445 2942 3354", "poses_and_their_eV_above_it_on_the_structures_mesh": [["C to 1 Ru; N to 1 Ru", 0.0], ["C to 2 Ru; N to 1 Ru and 1 Si", 0.1], ["C to 1 Ru; N to 1 Si", 0.14], ["C to 1 Ru and 1 Si; N to 1 Ru and 1 Si", 0.23], ["C to 1 Ru and 1 Si; N to 1 Ru and 1 Si", 0.67]], "structure_Å": "C1 0.00 0.00 1.90; H2 0.34 0.47 2.84; N3 -0.75 -1.06 1.95; H4 -1.02 -1.45 2.86; Ru(s) 0.45 0.64 0.00; Ru(s) -1.20 -1.69 -0.03"}, "run_times": ["a search for a fragment's poses with the learned potential PET-MAD (68 atoms): 164 s on 16 vCPUs (Intel Xeon).", "relaxations with a learned potential, and not DFT (68 atoms): 11 s on one shared H100.", "rev-vdW-DF2 relaxation of a slab, 6 runs (64 to 68 atoms): 22 to 96 s each on 16 vCPUs (AMD EPYC, Intel Xeon).", "rev-vdW-DF2 single point on a slab, with a search for lower electronic states, 4 runs (64 to 68 atoms): 13 to 192 s each on 16 vCPUs (AMD EPYC).", "r²SCAN+rVV10 single point on a slab, with a search for lower electronic states, 2 runs (64 to 68 atoms): 57 to 269 s each on 16 vCPUs (AMD EPYC, Intel Xeon).", "optB88-vdW single point on a slab, with a search for lower electronic states, 2 runs (64 to 68 atoms): 25 to 26 s each on 16 vCPUs (AMD EPYC).", "RPBE single point on a slab, with a search for lower electronic states, 2 runs (64 to 68 atoms): 15 to 19 s each on 16 vCPUs (AMD EPYC).", "rev-vdW-DF2 force constants of an adsorbate by finite differences in the DFT code (68 atoms): 208 s on 16 vCPUs (AMD EPYC)."]}